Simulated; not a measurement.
{"formula": "MgCoSn3", "space_group": "C2/m", "property": "Bader charges", "method": {"name": "r²SCAN, with Bader's analysis of the density", "program": "our DFT code", "known_error": "In our tests on over 100 crystals, our DFT code's and VASP's mean charges of an element differed by 0.01 e in the median, and by about 0.3 e at most, in perchlorates, where our DFT code's match a calculation with all the electrons."}, "notes": ["Sites are numbered by element in the order of the structure's list, and are given only where an element's atoms differ by 0.05 e or more.", "A Bader charge is not an oxidation state: in a salt it's usually smaller, and in an alloy it also counts how the atoms share the space.", "Our own script averages the atoms' charges, and gives any maximum of the density on a bond between two like atoms of a non-metal or metalloid to those atoms.", "Electrons between the atoms, as in an electride, count as an atom's unless the density has a maximum there.", "The values leave out spin–orbit coupling.", "The remaining notes are on the crystal's structure and ground state.", "r²SCAN puts the magnetic metals Cr, Fe and Co too low in energy beside many of their compounds, so one that has been made can seem unstable, most of all where that element is among its competing phases. r²SCAN puts grey tin, the reference for Sn, about 0.1 eV per atom too far below white tin, the metal (against the real difference in Mehl et al., arXiv:2010.07168). So a metal's formation energy can be about 0.1 eV too high for each Sn atom, as our fit to measured intermetallics also finds, with a wide scatter. That changes its energy above the hull only where elemental Sn is a competing phase."], "structure": {"cell": {"a": 9.769, "b": 8.355, "c": 6.635, "beta": 126.62}, "sites": [["Mg", "4i", 0.056, 0, 0.252], ["Co", "4i", 0.2673, 0, 0.1215], ["Sn", "4i", 0.4162, 0, 0.6387], ["Sn", "8j", 0.2071, 0.2006, 0.7564]], "relaxed_in": "r²SCAN", "starting_structure": "a calculated one from the Alexandria database"}, "values": {"mean_charges_e": {"Mg": 1.52, "Co": -1.07, "Sn": -0.15}, "charges_of_unlike_sites_e": {"Sn1": -0.04, "Sn2": -0.2}, "mean_basin_volumes_Å3": {"Mg": 7.2, "Co": 19.7, "Sn": 27.2}}, "ground_state": {"method": "r²SCAN", "program": "our DFT code", "energy_above_hull_meV_per_atom": 162, "magnetic_order": "none"}, "run_times": {"this_property": ["Our DFT code, r²SCAN single point with Bader charges (10 atoms, 448 k-points): 15 s on 16 vCPUs (AMD EPYC)."]}}